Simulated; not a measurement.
{"formula": "Sc4Au3Zn", "space_group": "R-3m", "property": "optical response and colour of a metal", "method": {"name": "r²SCAN", "program": "dft", "known_error": "In our tests on 21 metals, its reflectance near 633 nm missed the measured one by 4 percentage points in the median, but by 19 to 28 in copper, TiN and AuAl₂, and in an earlier test by 38 in VN."}, "notes": ["The spectrum is that of independent particles, without local fields or spin–orbit coupling. The free electrons' damping isn't calculated, but taken as 0.1 eV. The transitions between bands are smeared by 0.1 eV, and their lifetimes, which would smooth peaks and dips, are left out.", "A reflectance is a flat surface's at normal incidence, and the colour is that of its mirror reflection in daylight. They and ε are means over polarisations. The film is free-standing and has that mean ε, and the sunlight is AM1.5G. The sphere is far smaller than the wavelength, and a value for a range is a mean over photon energy. The dip is the lowest clear local minimum from 390 to 750 nm, and its place is only rough.", "r²SCAN puts the filled d bands of Au too high, so any transitions from them begin too low, in a true metal by some tenths of an eV.", "The lowest plasmon is taken as the first energy at which ε₁ rises through zero with an ε₂ under 2, or under 5 if that zero is sharp. The strongest peak of energy loss can lie far higher. Over 8 eV ε₁ often grazes zero, so the plasmon can be many eV wide, and another zero could have counted. Its energy hasn't been tested against measurement."], "structure": {"cell": {"a": 4.759, "c": 23.504}, "sites": [["Sc", "6c", 0, 0, 0.1234], ["Sc", "6c", 0, 0, 0.3744], ["Au", "3a", 0, 0, 0], ["Au", "6c", 0, 0, 0.2425], ["Zn", "3b", 0, 0, 0.5]], "relaxed_in": "r²SCAN", "starting_structure": "a calculated one from the Alexandria database"}, "values": {"unscreened_plasma_energy_of_free_electrons_eV": 4.37, "least_unscreened_plasma_energy_over_polarisations_eV": 3.9, "polarisation_of_plasmon_and_onset": "across c", "lowest_plasmon_eV": 12.32, "interband_onset_eV": null, "reflectance_percent": {"450 nm": 34, "550 nm": 37, "633 nm": 43, "650 nm": 45}, "permittivity_at_633_nm": {"ε1": -1.2, "ε2": 8.7}, "dip_in_reflectance": {"wavelength_nm": 500, "reflectance_percent": 33}, "interband_ε2": {"0.5 eV": 77, "0.75 eV": 39, "1 eV": 17, "1.25 eV": 10, "1.5 eV": 9.3, "2 eV": 8.4, "3 eV": 8.6, "5 eV": 7.3}, "plasmonic_quality_−ε1/ε2_at_633_nm": 0.14, "colour_CIELAB": {"L*": 68, "a*": 5, "b*": 5, "C*": 7}, "sunlight_absorbed_by_an_opaque_piece_percent": 44, "daylight_through_a_10_nm_film_percent": 47, "width_of_hyperbolic_range_eV": 0.0, "absorption_of_a_small_sphere_in_water_um2_per_um3": {"400 to 700 nm": 23, "700 to 1350 nm": 9.8}, "mean_interband_ε2_from_800_to_2500_nm": 27}, "ground_state": {"method": "r²SCAN", "program": "dft", "energy_above_hull_meV_per_atom": 2, "magnetic_order": "none"}, "notes_on_the_results": {"notes": ["The free electrons' plasma energy is 4.37 eV (4.6 across c and 3.9 along c). The plasmon is given for light polarised across c, where the crystal conducts best. That polarisation's ε₁ first rises through zero at 2.14 eV, but with an ε₂ of 8.0 that is too damped to count as a plasmon. The lowest zero that is sharp, or has little loss, is the plasmon at 12.32 eV.", "Up to 8 eV, the mean ε₂ of the transitions between bands has local peaks of 9.4 at 4.0 eV and 12 at 5.5 eV. For light polarised across c, the ε₂ of the transitions between bands is already over 1 at 0.3 eV, the lowest energy that is looked at, so no onset is given. A clear window, in which it stays under 1 just above the plasmon, is looked for only where the plasmon lies under 5 eV.", "Between 0.5 and 5 eV, a small sphere of it in water absorbs with its most prominent peak at 4.48 eV, where its cross-section for each volume is 43 μm² per μm³ and ε is 1.6 + 7.6i. The sphere's plasmon needs ε₁ near −3.5 and a small ε₂.", "From 2.14 eV to 2.24 eV, ε₁ is negative for one polarisation and positive for another. But to count as hyperbolic it has to be larger in size than ε₂ in both, and no such range is 0.05 eV wide. Within that stretch it comes nearest at 2.18 eV, where ε is 0.27 + 7.9i across c and −0.25 + 9.2i along c."]}, "run_times": {"this_property": ["r²SCAN single point with independent-particle optics (8 atoms, 500 k-points, 123 bands, k·p interpolation between the k-points): 66 s on 4 vCPUs (AMD EPYC)."]}}